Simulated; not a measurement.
{"formula": "SrCO3", "space_group": "Pnma", "property": "the elastic constants, and the bulk, shear and Young's moduli", "method": {"name": "small strains, starting from the crystal as relaxed in BEEF-vdW", "program": "VASP 6.6.1", "run_in": "BEEF-vdW", "as_run": ["VASP strained the relaxed crystal, in BEEF-vdW."], "by_quantity": ["bulk modulus: BEEF-vdW, Hill's mean"], "in_general": "The cell is strained slightly along each independent direction, its atoms are relaxed, and the elastic constants are read from the stresses, in the ground state's own method and magnetic order. The moduli are Hill's means for a dense polycrystal at 0 K. They say how a perfect crystal gives at first, and nothing of when it yields or breaks. Our DFT code, VASP or ABINIT gives the forces and stresses, and our own scripts fit the constants to them. Outside our DFT code they also relax the atoms, and they correct VASP's stress for its cutoff."}, "notes": ["VASP strained the relaxed crystal, in BEEF-vdW."], "structure": {"cell": {"a": 6.22, "b": 5.19, "c": 8.494}, "sites": [["Sr", "4c", 0.2432, 0.25, 0.0838], ["C", "4c", 0.0829, 0.25, 0.7402], ["O", "4c", 0.0924, 0.25, 0.5881], ["O", "8d", 0.0836, 0.0338, 0.817]], "relaxed_in": "BEEF-vdW", "starting_structure": "a measured one from the Crystallography Open Database"}, "values": {"bulk_modulus_in_GPa": 53, "shear_modulus_in_GPa": 28, "Young's_modulus_in_GPa": 71}, "notes_on_the_results": {"notes": ["Elastic constants in GPa (atoms relaxed under strains of about 1%, x along a and y in the plane of a and b): C₁₁ = 66.8, C₁₂ = 25.5, C₁₃ = 34.8, C₂₂ = 129, C₂₃ = 46.1, C₃₃ = 90.4, C₄₄ = 31.4, C₅₅ = 30.5, C₆₆ = 22.2.", "A polycrystal, by Hill's mean: bulk modulus 53.1 GPa, shear modulus 27.9 GPa, Young's modulus 71.2 GPa, Poisson's ratio 0.28."]}, "run_times": {"this_calculation": ["The learned potential PET-OMat, finite-difference Hessian to precondition DFT's relaxation, 7 runs (20 atoms): 7 to 16 s each on 4 vCPUs (Intel Xeon), summing to 83 s.", "VASP, BEEF-vdW relaxation in a fixed cell for the elastic constants, 7 runs (20 atoms, 72 k-points): from 2.2 min (2 steps) to 9.0 min (4 steps) on 32 vCPUs, summing to 34 min.", "Together these used 18 vCPU-hours."]}}